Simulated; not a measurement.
{"title": "The residual resistivity of Ni3Al (L12) with O between the sites, 12.0 for each 100 of all its sites", "composition, at.%": {"Al": 22.3, "Ni": 67.0, "O": 10.7}, "the perfect crystal": "Ni3Al (L12), Pm-3m (221)", "series": ["The residual resistivity of Ni3Al (L12) with O between the sites", "The residual resistivity of Ni3Al (L12) with defects, about 12 for each 100 of all the crystal's sites", "The residual resistivity of conductors with O between the sites, about 12 for each 100 of all the crystal's sites"], "method": "The Kubo–Greenwood formula, summed by our own script on the levels and velocities of plane-wave PAW DFT in VASP 6.6.1, in PBEsol, r²SCAN and LDA, all on structures that PBEsol relaxed at 520 eV on 2×2×2 k-points. Each method has one self-consistent run on each cell, on 8 other inequivalent k-points, at 400 eV, with a Gaussian smearing of 0.1 eV and the PBE PAW datasets O, Al and Ni. The moments are collinear and began parallel, but were free to turn over, and no other magnetic order was tried. Each spin's resistivity is fitted alone, and the two are combined in parallel, as if no spin flipped. PBEsol comes first, since r²SCAN tends to overestimate metals' moments. Since weak moments are easily lost, each run's charge first settled without spin, and moments of 0.4 μB on each Ni then had 20 steps of plain mixing, before Pulay's. The atoms' relaxation lacked that care, and may have had smaller moments or none. A periodic cell conducts perfectly by itself, so each one's conductivity, as a mean over directions, was summed with an added scattering rate η of 0.1 to 0.5 eV (a Lorentzian's half width), and fitted to 1/(ρ + aη) + cη. The result is the cells' mean ρ, and the extrapolation is our own. The atoms are at rest, so it leaves out phonons, as well as grain boundaries, surfaces, spin–orbit coupling and localisation beyond the cell.", "structures found by": "Three supercells of different shapes each had 52 Al and 156 Ni sites. In each, 25 O atoms were put at random, but at least 2.45 Å apart, on images of one place. That place is the lowest that the learned potential PET-MAD found for a lone one, by relaxing it from 5 holes and points between neighbours. Each cell was shaken and relaxed on PET-MAD, and PBEsol then relaxed its atoms and its cell. The disorder is frozen in, and wasn't annealed. We didn't calculate whether the crystal would hold so much, or would hold it in this form, so a real film may instead have other defects, clusters or a second phase.", "our tests": "We compared about 680 of our results with about 3 defects for each 100 sites, in PBEsol, with the dilute limit by another method and program, which they needn't match exactly. In hosts with ample carriers, about 530 defects with no spin gave a median of 0.99 times that limit, with four fifths between 0.78 and 1.22 times, and all between 0.3 and 2.5. Another 70 weak scatterers, whose limit is under 5 µΩ·cm, gave 0.8 to 2.3 times, and 34 that were run with spin 0.2 to 1.9. In semimetals and other hosts with few carriers, 46 gave 0.1 to 3.3 times. That leaves out the cases that we call unresolved and ten whose guests lay in another place, and no larger amount was compared. The functionals share these errors, so their spread is no bound on them.", "lab check": "This method narrowly passed its lab check on crystals. r²SCAN (or PBEsol, for three with moments) was off by a factor of 1.32 on average, where our limit for passing is 1.35, against the measured residual resistivities of 21 crystals with 2 to 26% of vacancies or solutes. It gave 0.6 to 1.3 times the measured value, but 3.5 times for one nitride whose perfect crystal is unstable. It put in the right order all ten pairs that differ only in amount, and whose measured values differ by over 20%. None had interstitials or exchanged atoms, and none was of NiAl, TiN, Ru, Mo, Rh or Ir.", "doubts": ["Its moments began parallel, and its electrons' spins never flip. Unaligned moments or spin–orbit coupling could raise the value. r²SCAN tends to overestimate metals' moments.", "Some of these results are doubtful; see the notes after them."], "results": {"PBEsol": {"the residual resistivity, in µΩ·cm": 145, "the same from each cell alone, µΩ·cm": [146, 145, 143], "the same from η of 0.2 to 0.6 eV, µΩ·cm": 147, "the same for each spin alone, along the starting moments and against them, as a mean over the cells with spin, µΩ·cm": [340, 250], "the same for the perfect crystal, which should give zero, µΩ·cm": 3.1, "the perfect crystal's for each spin alone, µΩ·cm": [5.5, 7.2], "the perfect crystal's states there": 0.9}, "r²SCAN": {"the residual resistivity, in µΩ·cm": 150, "the same from each cell alone, µΩ·cm": [154, 155, 142], "the same from η of 0.2 to 0.6 eV, µΩ·cm": 152, "the same for each spin alone, along the starting moments and against them, as a mean over the cells with spin, µΩ·cm": [340, 270], "the same for the perfect crystal, which should give zero, µΩ·cm": 2.2, "the perfect crystal's for each spin alone, µΩ·cm": [3.9, 4.8], "the perfect crystal's states there": 0.55}, "LDA": {"the residual resistivity, in µΩ·cm": 138, "the same from each cell alone, µΩ·cm": [138, 138, 140], "the same from η of 0.2 to 0.6 eV, µΩ·cm": 143, "the same for each spin alone, along the starting moments and against them, as a mean over the cells with spin, µΩ·cm": [290, 270], "the same for the perfect crystal, which should give zero, µΩ·cm": 4.2, "the perfect crystal's for each spin alone, µΩ·cm": [8.0, 8.7], "the perfect crystal's states there": 1.2}}, "the methods' range, as % of their mean": 8, "the resistivity over the number of defects for each 100 of all the sites, µΩ·cm": {"PBEsol": 12, "r²SCAN": 12, "LDA": 11}, "the relaxed cells, in PBEsol": {"density, g/cm³": 7.36, "the perfect crystal's density, g/cm³": 7.75, "swelling over the perfect crystal with as many sites, % by volume (unsure by 0.5 points or more)": 9.2, "a guest's mean number of host atoms within 1.25 times its distance from the second nearest": {"Al": 2.0, "Ni": 4.0}, "the largest principal strain of any cell against the perfect crystal, at equal volumes, % (unsure by up to 2 points)": 0.7, "shortest and typical distance from an atom of the first element to the nearest of the second, Å": {"O–O": [2.47, 2.52], "O–Al": [1.84, 1.91], "O–Ni": [1.84, 1.91], "Al–Al": [3.17, 3.45], "Al–Ni": [2.24, 2.4], "Ni–Ni": [2.32, 2.44]}}, "the first cell": {"vectors, Å": [[-0.007, -10.871, -7.262], [-0.003, -7.227, 10.861], [-14.507, -0.009, -0.002]]}, "notes_on_the_results": {"doubts": ["Any ferromagnetism of this crystal is weak, depends on the functional, and may not be the real crystal's."]}, "run_times": ["relaxations with the learned potential PET-MAD, and not DFT, 5 runs (57 to 233 atoms): 27 to 140 s each on 4 vCPUs (AMD EPYC, Intel Xeon).", "PBEsol test for moments, in VASP, 4 runs (208 to 233 atoms): 2,523 to 5,510 s each on 32 vCPUs (AMD EPYC).", "PBEsol relaxation, in VASP, 4 runs (208 to 233 atoms): 3,012 to 24,661 s each on 32 vCPUs (AMD EPYC).", "r²SCAN single point with optical matrix elements, in VASP, 6 runs (208 to 233 atoms): 7,233 to 17,659 s each on 32 vCPUs (Intel Xeon).", "PBEsol single point with optical matrix elements, in VASP, 6 runs (208 to 233 atoms): 4,655 to 9,907 s each on 32 vCPUs (Intel Xeon).", "LDA single point with optical matrix elements, in VASP, 6 runs (208 to 233 atoms): 3,884 to 9,527 s each on 32 vCPUs (Intel Xeon)."]}